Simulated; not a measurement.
{"formula": "CaCu3O4", "space_group": "Pm-3n", "property": "Bader charges", "method": {"name": "r²SCAN, with Bader's analysis of the density", "program": "our DFT code", "known_error": "In our tests on over 100 crystals, our DFT code's and VASP's mean charges of an element differed by 0.01 e in the median, and by about 0.3 e at most, in perchlorates, where our DFT code's match a calculation with all the electrons."}, "notes": ["A Bader charge is not an oxidation state: in a salt it's usually smaller, and in an alloy it also counts how the atoms share the space.", "Our own script averages the atoms' charges, and gives any maximum of the density on a bond between two like atoms of a non-metal or metalloid to those atoms.", "The remaining notes are on the crystal's structure and ground state.", "r²SCAN can choose the wrong magnetic order, or give one to a crystal that really has none."], "caution": "The crystal's structure or ground state is in some doubt; see the notes after the results.", "structure": {"cell": {"a": 5.544}, "sites": [["Ca", "2a", 0, 0, 0], ["Cu", "6c", 0.25, 0, 0.5], ["O", "8e", 0.25, 0.25, 0.25]], "relaxed_in": "r²SCAN", "starting_structure": "a calculated one from the Materials Project"}, "values": {"mean_charges_e": {"Ca": 1.57, "Cu": 1.03, "O": -1.17}, "mean_basin_volumes_Å3": {"Ca": 10.3, "Cu": 10.3, "O": 11.0}}, "ground_state": {"method": "r²SCAN", "program": "our DFT code", "energy_above_hull_meV_per_atom": 0, "magnetic_order": "antiferromagnetic"}, "notes_on_the_results": {"notes": ["The remaining notes are on the crystal's structure and ground state.", "In its magnetic order, a distortion strains the crystal by up to 0.2% and shifts atoms by up to 0.03 Å, which is averaged out in the structure that is given.", "Without a U, the gap in r²SCAN of a compound with moments on an open d shell can be several times too narrow."]}, "run_times": {"this_property": ["Our DFT code, r²SCAN single point with Bader charges (32 atoms, 128 k-points, spin-polarised): 69 s on 16 vCPUs (Intel Xeon)."]}}